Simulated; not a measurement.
{"formula": "LiCdPuO5", "space_group": "C2/c", "property": "relaxed structure and formation energy", "method": {"name": "r²SCAN+U (U = 1 eV on Pu)", "program": "dft", "known_error": "On 18 oxides and halides of Np and Pu in our tests, each left out of the fit of its elements' energies, it missed measured formation enthalpies by 0.04 eV per atom on average, but, partly against estimated enthalpies, it put some halides 0.05 to 0.27 too low."}, "notes": ["A learned potential took the relaxation's first steps, and DFT finished it. No distortion of lower symmetry was looked for, except any that an order of spins or orbitals brings, so the crystal may be unstable against one.", "The values with spin–orbit coupling rest on a further run, with no atom moved and the spins started along c. All the others leave it out.", "The hull is built from a list of measured and predicted phases of these elements, in the same method. Most of those were relaxed by a learned potential and then loosely by DFT, which in a few left the potential's cell as it was.", "The energies of the metals with a U, and of O₂, F₂ and Cl₂, each have a shift that is fitted to measured formation enthalpies.", "The density takes Pu's mass number as 244.", "A label such as O1 counts that element's sites, in the structure's order.", "The formation energy is relative to bcc Li, hcp Cd, Pu's fitted energy and O₂'s fitted energy.", "Our list of phases has no other structure of this formula, so none was compared.", "The moments on plutonium are the spins alone, without the orbital moment, which opposes the spin and is usually as large or larger. The real moments on plutonium, and their order, may be quite different, or they may vanish.", "Plutonium has no stable isotope, so this crystal is radioactive.", "Its gap is called direct or indirect in the zone of the magnetic cell, which is twice as large as the crystal's primitive cell and folds its bands.", "The formation energy isn't corrected for spin–orbit coupling.", "In our tests on NpO₂ and PuO₂, the gap in r²SCAN+U was 0.9 to 1.4 eV too narrow (against the measured gaps in McCleskey et al., J. Appl. Phys. 113, 013515, 2013).", "With spin–orbit coupling a gap in r²SCAN+U is usually too narrow, so it needn't be nearer the real one than the gap without.", "r²SCAN+U can choose the wrong magnetic order, or give one to a crystal that really has none."], "caution": "Some of these results are doubtful; see the notes after them.", "structure": {"cell": {"a": 6.485, "b": 9.843, "c": 7.645, "beta": 111.84}, "sites": [["Li", "4e", 0, 0.0421, 0.25], ["Cd", "4e", 0, 0.4436, 0.25], ["Pu", "4c", 0.25, 0.25, 0], ["O", "4e", 0, 0.6709, 0.25], ["O", "8f", 0.0341, 0.1792, 0.0723], ["O", "8f", 0.2372, 0.4325, 0.1256]], "relaxed_in": "r²SCAN+U (U = 1 eV on Pu)", "before_relaxation": {"source": "a calculated one from the Alexandria database", "space_group": "C2/c", "cell": {"a": 6.672, "b": 10.048, "c": 7.71, "beta": 111.82}, "sites": [["Li", "4e", 0, 0.0373, 0.25], ["Cd", "4e", 0, 0.4509, 0.25], ["Pu", "4c", 0.25, 0.25, 0], ["O", "4e", 0, 0.6771, 0.25], ["O", "8f", 0.0429, 0.1728, 0.0747], ["O", "8f", 0.2323, 0.4293, 0.126]]}}, "values": {"formation_energy_eV_per_atom": -2.006, "energy_above_hull_meV_per_atom": 115, "band_gap_eV": 1.69, "gap_is_direct": true, "least_direct_gap_eV": 1.69, "density_g_per_cm3": 6.5, "volume_Å3_per_atom": 14.15, "magnetic_order": "antiferromagnetic", "kind_of_order_is_decided_in_this_method": true, "net_moment_μB_per_formula_unit": 0.0, "band_gap_with_spin_orbit_eV": 1.35, "dimensions_of_bonding": 3, "is_polar": false, "nearest_neighbours_Å": {"Pu–O": 1.82, "Li–O": 1.94, "Cd–O": 2.09}, "neighbours": {"Li": "4 O (2 at 1.94 and 2 at 1.98 Å) [LiO₄ tetrahedron, angles 94 to 114°]", "Cd": "7 O (3 at 2.09 to 2.24 and 4 at 2.97 to 2.98 Å)", "Pu": "6 O (2 at 1.82, 2 at 2.05 and 2 at 2.14 Å, the nearest two 180° apart) [PuO₆ octahedron, uneven bonds]", "O1": "2 Pu at 2.14 Å and 1 Cd at 2.24 Å", "O2": "1 Pu at 1.82 Å, 1 Li at 1.98 Å and 1 Cd at 2.98 Å", "O3": "1 Li at 1.94 Å, 1 Pu at 2.05 Å and 2 Cd at 2.09 and 2.97 Å"}, "shortest_distances_of_other_pairs_Å": {"Li–Cd": 3.38, "Cd–Pu": 3.5, "Li–Pu": 3.5, "Li–Li": 3.91, "Cd–Cd": 3.98, "Pu–Pu": 3.99}, "lowest_mixture_of_other_formulas": [{"formula": "PuO2", "space_group": "Fm-3m", "share_of_atoms": 0.3, "formation_energy_eV_per_atom": -3.613, "structure_is_from": "the Materials Project"}, {"formula": "Li5PuO6", "space_group": "C2/m", "share_of_atoms": 0.3, "formation_energy_eV_per_atom": -2.348, "structure_is_from": "Alexandria"}, {"formula": "CdO", "space_group": "Fm-3m", "share_of_atoms": 0.25, "formation_energy_eV_per_atom": -1.331, "structure_is_from": "the Materials Project"}, {"formula": "O2", "share_of_atoms": 0.15}], "energy_above_that_mixture_meV_per_atom": 115}, "notes_on_the_results": {"notes": ["Through its 4 O, Li shares an edge with 1 Cd, and corners with 4 Cd and 4 Pu. Through its 7 O, Cd shares edges with 1 Li, 2 Cd and 4 Pu, and corners with 4 Li. Through its 6 O, Pu shares edges with 4 Cd, and corners with 4 Li and 2 Pu (Pu–O–Pu 137°).", "Occupations of the f shells' natural orbitals, out of 1 for each spin, with U = 1 eV on Pu: Pu, majority 0.99, 0.63, 0.48, 0.37, 0.26 × 2, 0.16 and minority 0.56, 0.32, 0.27, 0.22 × 2, 0.15, 0.00. These 5f orbitals are found without spin–orbit coupling, which would mix them, so the real states are combinations of them.", "The electrons with a U may settle in several states, and this is the lowest that a search found in this cell.", "Its band edges weren't searched for again with spin–orbit coupling, so its gap with that may be too wide."]}, "run_times": {"relaxation_and_ground_state": ["The learned potential PET-OMat, first guess at the structure, which DFT may not use (16 atoms): 10 s on 4 vCPUs (AMD EPYC).", "r²SCAN+U single point, 9 runs: from 21 s (16 atoms, 48 k-points, spin-polarised, light settings) to 67 s (32 atoms, 12 k-points, spin-polarised, light settings) on 4 vCPUs, summing to 6.5 min.", "r²SCAN+U single point, 11 runs (spin-polarised): from 19 s (32 atoms, 24 k-points, light settings) to 68 s (32 atoms, 96 k-points) on 16 vCPUs (Intel Xeon), summing to 6.6 min.", "r²SCAN+U search for the lowest filling of the orbitals, 2 runs (spin-polarised, light settings): 49 s (32 atoms, 6 k-points) and 62 s (16 atoms, 12 k-points) on 4 vCPUs.", "r²SCAN+U relaxation (16 atoms, 45 k-points, spin-polarised, 11 steps): 2.1 min on 16 vCPUs (Intel Xeon).", "r²SCAN+U single point with band energies, 3 runs (32 atoms, spin-polarised): from 51 s (20 k-points, bands at 15 k-points) to 2.1 min (96 k-points, bands at 80 k-points) on 16 vCPUs (Intel Xeon), summing to 4.3 min.", "r²SCAN+U+SOC single point with band energies (32 atoms, 20 k-points, bands at 15 k-points): 7.4 min on 16 vCPUs (Intel Xeon).", "Together these used 6.0 vCPU-hours."]}}